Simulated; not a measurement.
{"formula": "IrSbSe", "space_group": "Pca2_1", "property": "spin–orbit splittings at the band edges", "method": {"name": "r²SCAN with spin–orbit coupling", "program": "dft", "known_error": "In our tests on 11 semiconductors with no atom heavier than tellurium, r²SCAN's split-off energies were typically 5% under the measured ones (in Carrier and Wei, arXiv:cond-mat/0403409), while its gaps are usually too narrow, and its spin splittings have had only one test against measurement (Sakano et al., arXiv:1205.3005)."}, "notes": ["The bands, and so the gap, were made self-consistent with spin–orbit coupling, with no atom moved.", "Coordinates of k are in the reciprocal axes of the conventional cell."], "caution": "The crystal's structure or ground state is in some doubt; see the notes after the results.", "structure": {"cell": {"a": 6.232, "b": 6.229, "c": 6.227}, "sites": [["Ir", "4a", 0.0024, 0.2448, 0], ["Sb", "4a", 0.1227, 0.6282, 0.1224], ["Se", "4a", 0.1212, 0.1269, 0.3791]], "relaxed_in": "r²SCAN", "starting_structure": "a calculated one from the Alexandria database"}, "values": {"r²SCAN_gap_without_the_coupling_eV": 1.12, "r²SCAN_gap_with_the_coupling_eV": 1.11, "valence_top_at": "near k = (0, 0.38, 0.33)", "conduction_bottom_at": "near k = (0.02, 0, 0)", "valence_spin_splitting_meV": 52, "conduction_spin_splitting_meV": 11, "conduction_spin_splitting_coefficient_α_eV_Å": 0.25}, "ground_state": {"method": "r²SCAN", "program": "dft", "energy_above_hull_meV_per_atom": 0, "magnetic_order": "none"}, "notes_on_the_results": {"notes": ["Without the coupling, neither edge is a threefold level that lies clear of the other bands, so no split-off energy is given.", "Spins at the valence edge: the band's two branches lie 52 meV apart, with their spins along [1 0 0]. The edge is a valley away from the k-points at which time reversal makes them meet, so it has no linear coefficient. Of such points the band comes nearest to the edge at the zone-boundary point k = (0.5, 0.5, 0), 144 meV lower, near which its branches part by 2αk, with α of 1.12 eV Å along [1 0 0] and next to nothing across it.", "Spins at the conduction edge: the band's two branches lie 11 meV apart. The edge lies 0.021 Å⁻¹ from Γ, where time reversal makes them meet, and 2.6 meV lower than the band there. Near Γ they part by 2αk, with a linear coefficient α of 0.25 eV Å along [1 0 0] and next to nothing across it. The spins keep mostly to one axis, along [0 1 0]. Their component along it makes up 98% of their squared length, with each direction of k weighted by its splitting squared. Rashba's pattern makes up 35% of the spins' squared length, with the same weights.", "The remaining notes are on the crystal's structure and ground state.", "Without spin–orbit coupling, a narrow gap in r²SCAN of a compound of Sb, Te, Hg or Tl can be too wide as well as too narrow."]}, "run_times": {"this_property": ["r²SCAN+SOC single point with band energies (12 atoms, 36 k-points, with a search for the band edges over many further k-points): 65 s on 16 vCPUs (AMD EPYC)."]}}